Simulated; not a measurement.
{"material": "amorphous SiO₂/largely crystalline HfO₂ with an oxide layer of 75% Gd and 25% Ge", "family": "dipole layers between amorphous silica and largely crystalline hafnia", "design": {"dopant": "Ge", "codopant": "Gd", "share": 75}, "added_cations_1e14_per_cm2": {"Gd": 5.44, "Ge": 1.81}, "method": "Learned potentials made this structure. NEP89 quenched the two films, and PET-MAD relaxed them, and then, with every mass set to 25 u, melted the middle of the stack at 5000 K, held it at 3200 K for 4.5 ps, cooled it to 1400 K in 9 ps and then to 100 K, and relaxed it. r²SCAN in VASP at 420 eV (PAW, Γ point, dipole correction) then relaxed it for up to 12 steps, towards 0.12 eV/Å. Atoms tagged 0 stayed where the potentials put them, and those tagged 2 moved as one body. A threshold shift is the vacuum step of a blank, which is the same stack with a layer of HfO₂, less this stack's. The learned potential is poor for open 4f shells, so it melted Y in place of Gd, and only the DFT relaxation tells the two apart. There Gd is trivalent, with its 4f electrons held in the core, so their levels are left out of the gap. Our DFT code has no PAW file of Eu, Gd or Yb with 4f in the core, so VASP calculated these cells. The undoped ones are our DFT code's.", "check_against_measurements": "This method missed its check: for six elements, differences between mean shifts were 0.32 V off, where 0.25 was allowed and predicting no change gives 0.44. That supports a large change's direction, and not its size. The other quantities are unchecked. Measured with Gd alone, in other stacks: about −0.35 V from a cap of unknown dose, though +0.11 V without the gate's silicon overlayer (Caraveo-Frescas et al., Applied Physics Letters, 2012). No measured shift was compared for Ge.", "limits": "There is no silicon channel, gate metal or fixed charge, and the layer was put at the interface by hand. The potentials have no explicit long-range electrostatics. PET-MAD's energies favour large dipoles more than r²SCAN's do, so it probably exaggerates differences between layers. The slab's free faces can set its gap. The melt's height is fixed by an assumed volume for each oxide, which the added thickness mostly repeats.", "note": "This is one small glass. Its step scatters from glass to glass by 0.6 to 1.2 V, depending on the layer, so only the mean of many is a prediction. A state's shares are of its weight inside VASP's PAW spheres, and another division would give other shares.", "zero_of_the_shifts": "The blank only adds HfO₂ to HfO₂, which should shift nothing, yet its vacuum step lies 0.26 ± 0.05 V from that of the stack with no layer, for an unknown cause. So the zero of these shifts is unsure by about that much, and those from the blank were mostly more negative than the measured ones.", "threshold_shift_of_all_cells_V": {"mean": -0.382, "standard_error": 0.074, "cells": 127, "mean_from_the_stack_with_no_layer": -0.122}, "r2SCAN": {"vacuum_step_hafnia_less_silica_eV": -1.763, "slab_gap_eV": 4.255, "highest_filled_state_shares": {"Si": 0.01, "O": 0.97, "Hf": 0.01, "Gd": 0.02, "Ge": 0.0}, "lowest_empty_state_shares": {"Si": 0.0, "O": 0.14, "Hf": 0.86, "Gd": 0.0, "Ge": 0.0}, "threshold_shift_V": -0.541, "largest_force_left_eV_per_angstrom": 0.104, "dopants": {"Gd": {"effective_coordination_number": 5.42, "oxygen_bond_angstrom": 2.3, "share_of_its_oxygens_on_Si": 0.45, "share_of_its_oxygens_on_Hf": 0.71}, "Ge": {"effective_coordination_number": 3.95, "oxygen_bond_angstrom": 1.752, "share_of_its_oxygens_on_Si": 0.38, "share_of_its_oxygens_on_Hf": 0.5}}, "Si_O_Si_bridges": 39, "oxygens_on_one_Si": 18, "O_O_bonds": 0}, "structure_from_the_learned_potentials": {"cell_angstrom": [10.5, 10.5, 29.0], "elements": "Si O Si Si Si O O Si O O Si O O O O O Si O Si O O O O Si O Si Si O O O O Si O O O Si Si Si O O O Si Si Si Si O Si O O O O O O Si O O Si O O O O O O O O O Si O O Si O O Hf Hf O O O O Hf O Hf O O O O O O O Hf O O O O Hf Hf O O O Hf Hf O O Hf Hf O O O Hf O O O O O O O Hf Hf O Hf O O O O O O O O Hf O Hf O Hf Hf O O Hf O Hf O Hf O Hf Hf O O O O O Gd Ge O Gd O O O O Gd Gd O Gd Ge Gd O O O", "tags": "000101000001100001110101011000110100001110110110101011000011010011101011212221211122111211212222122122212211221122212211112211121211211221221111111111111111111111111", "positions_angstrom": [[4.517, 4.554, 6.073], [3.075, 4.313, 6.767], [4.161, 9.939, 6.091], [8.117, 7.875, 12.215], [8.043, 7.101, 6.156], [4.159, 0.58, 10.146], [4.951, 3.144, 5.417], [3.866, 0.668, 8.571], [1.1, 3.578, 8.434], [8.564, 9.489, 8.522], [5.426, 1.963, 6.434], [9.938, 10.436, 10.775], [10.387, 10.439, 13.448], [9.339, 2.092, 8.162], [1.422, 2.11, 6.326], [8.844, 5.83, 5.56], [1.598, 0.598, 6.907], [3.623, 3.208, 16.196], [3.464, 0.889, 11.59], [7.634, 9.203, 12.989], [9.036, 8.365, 6.218], [4.46, 4.799, 11.44], [6.899, 2.22, 7.0], [10.172, 5.823, 12.873], [2.257, 0.732, 8.385], [4.204, 6.186, 10.6], [9.567, 9.101, 9.881], [7.51, 6.721, 7.654], [4.508, 1.939, 7.788], [8.569, 0.456, 6.265], [4.453, 7.338, 11.737], [1.402, 7.355, 10.95], [5.689, 4.797, 7.18], [0.13, 7.933, 20.185], [2.621, 10.382, 5.871], [6.006, 6.187, 7.953], [9.541, 4.578, 6.275], [8.461, 1.982, 6.78], [7.975, 2.176, 11.99], [5.384, 6.15, 9.468], [0.483, 8.244, 9.832], [9.264, 9.726, 7.055], [4.251, 3.64, 12.561], [1.625, 6.815, 16.547], [1.624, 3.633, 6.88], [1.927, 0.376, 11.729], [0.327, 0.58, 11.977], [5.227, 0.574, 5.619], [3.446, 2.486, 11.782], [0.638, 4.596, 6.016], [0.088, 2.174, 12.172], [5.017, 7.252, 7.232], [1.882, 8.201, 12.231], [3.506, 2.531, 17.676], [9.304, 4.631, 7.909], [4.519, 5.859, 5.082], [5.155, 7.275, 5.605], [0.322, 10.137, 7.099], [8.549, 8.16, 10.71], [6.988, 6.728, 12.184], [6.736, 7.377, 5.221], [9.241, 4.485, 12.676], [4.384, 8.617, 5.184], [4.37, 9.854, 7.73], [0.399, 6.157, 11.461], [9.589, 3.597, 10.304], [9.261, 3.099, 11.809], [8.979, 3.137, 5.758], [4.392, 0.162, 12.702], [10.008, 3.449, 8.794], [3.483, 4.232, 13.853], [9.263, 7.214, 13.223], [3.627, 2.966, 22.397], [2.02, 6.633, 19.878], [8.87, 1.555, 21.912], [3.629, 1.594, 23.872], [1.88, 4.084, 22.095], [7.072, 8.022, 20.21], [0.128, 2.97, 22.393], [7.101, 2.787, 20.114], [5.513, 1.491, 19.849], [0.501, 7.89, 16.104], [5.375, 1.556, 21.911], [3.625, 6.854, 23.843], [9.04, 2.799, 18.029], [0.376, 5.448, 19.895], [5.562, 3.015, 13.361], [1.882, 9.341, 22.083], [5.251, 6.609, 19.835], [7.273, 0.174, 20.1], [7.127, 4.415, 23.916], [7.87, 0.527, 17.739], [3.624, 4.412, 23.918], [0.13, 8.224, 22.364], [5.375, 5.562, 23.481], [8.876, 4.081, 22.101], [3.789, 8.932, 16.295], [3.633, 9.65, 23.902], [8.88, 0.3, 23.489], [1.777, 1.372, 19.708], [5.375, 4.082, 22.106], [0.129, 4.414, 23.91], [7.13, 8.221, 22.368], [5.156, 7.366, 16.085], [0.126, 6.854, 23.835], [5.373, 6.809, 21.889], [5.625, 5.384, 16.834], [8.844, 6.726, 19.711], [5.384, 9.339, 22.086], [1.879, 6.814, 21.885], [5.082, 8.288, 14.151], [6.944, 5.578, 19.748], [7.124, 1.596, 23.873], [0.131, 9.652, 23.902], [0.129, 1.595, 23.863], [8.766, 1.446, 19.688], [3.631, 8.222, 22.365], [7.124, 6.854, 23.844], [5.293, 4.05, 15.284], [3.65, 8.052, 20.241], [0.628, 5.549, 14.1], [10.469, 2.372, 15.365], [8.871, 6.81, 21.886], [7.134, 9.651, 23.907], [10.384, 0.488, 19.157], [2.965, 6.492, 15.695], [2.047, 9.907, 19.329], [1.879, 5.562, 23.474], [8.984, 5.347, 18.222], [7.124, 2.968, 22.398], [0.117, 2.754, 20.204], [7.01, 9.241, 18.495], [8.877, 5.562, 23.476], [3.618, 2.123, 20.333], [2.076, 7.545, 18.025], [5.382, 0.3, 23.49], [1.883, 1.558, 21.91], [8.496, 1.701, 16.256], [8.88, 9.339, 22.084], [1.883, 0.3, 23.488], [3.117, 0.962, 17.82], [0.116, 4.125, 18.49], [3.612, 9.324, 18.237], [1.068, 5.284, 16.985], [7.705, 0.576, 14.84], [2.205, 0.456, 14.842], [9.995, 10.439, 16.173], [2.022, 3.056, 18.318], [3.032, 9.158, 13.858], [0.542, 0.727, 14.959], [5.26, 7.818, 18.182], [0.252, 9.106, 18.154], [6.921, 8.432, 16.306], [5.031, 2.783, 18.276], [5.231, 10.318, 18.778], [6.99, 3.102, 15.996], [8.629, 8.984, 15.034], [1.723, 4.115, 15.119], [8.777, 8.204, 18.313], [7.059, 4.158, 18.133], [5.519, 6.998, 13.056], [6.64, 0.901, 13.012], [2.671, 6.567, 10.168], [5.602, 5.87, 14.4], [3.621, 5.482, 19.676]]}, "structure_after_r2SCAN": {"cell_angstrom": [10.5, 10.5, 29.0], "elements": "Si O Si Si Si O O Si O O Si O O O O O Si O Si O O O O Si O Si Si O O O O Si O O O Si Si Si O O O Si Si Si Si O Si O O O O O O Si O O Si O O O O O O O O O Si O O Si O O Hf Hf O O O O Hf O Hf O O O O O O O Hf O O O O Hf Hf O O O Hf Hf O O Hf Hf O O O Hf O O O O O O O Hf Hf O Hf O O O O O O O O Hf O Hf O Hf Hf O O Hf O Hf O Hf O Hf Hf O O O O O Gd Ge O Gd O O O O Gd Gd O Gd Ge Gd O O O", "tags": "000101000001100001110101011000110100001110110110101011000011010011101011212221211122111211212222122122212211221122212211112211121211211221221111111111111111111111111", "positions_angstrom": [[4.517, 4.554, 6.073], [3.075, 4.313, 6.767], [4.161, 9.939, 6.091], [8.083, 7.822, 12.152], [8.043, 7.101, 6.156], [4.182, 0.587, 10.14], [4.951, 3.144, 5.417], [3.866, 0.668, 8.571], [1.1, 3.578, 8.434], [8.564, 9.489, 8.522], [5.426, 1.963, 6.434], [9.913, 10.43, 10.712], [10.359, 10.376, 13.367], [9.339, 2.092, 8.162], [1.422, 2.11, 6.326], [8.844, 5.83, 5.56], [1.598, 0.598, 6.907], [3.538, 3.235, 16.052], [3.413, 0.865, 11.553], [7.583, 9.134, 12.943], [9.036, 8.365, 6.218], [4.338, 4.747, 11.293], [6.899, 2.22, 7.0], [10.19, 5.821, 12.782], [2.257, 0.732, 8.385], [4.142, 6.168, 10.512], [9.558, 9.083, 9.841], [7.51, 6.721, 7.654], [4.508, 1.939, 7.788], [8.569, 0.456, 6.265], [4.382, 7.303, 11.661], [1.36, 7.335, 10.842], [5.689, 4.797, 7.18], [-0.009, 7.962, 20.005], [2.621, 10.382, 5.871], [6.006, 6.187, 7.953], [9.541, 4.578, 6.275], [8.461, 1.982, 6.78], [8.001, 2.144, 11.994], [5.382, 6.151, 9.451], [0.465, 8.238, 9.732], [9.264, 9.726, 7.055], [4.161, 3.63, 12.45], [1.528, 6.841, 16.344], [1.624, 3.633, 6.88], [1.894, 0.302, 11.634], [0.31, 0.541, 11.912], [5.227, 0.574, 5.619], [3.313, 2.457, 11.746], [0.638, 4.596, 6.016], [0.114, 2.141, 12.15], [5.017, 7.252, 7.232], [1.802, 8.162, 12.14], [3.389, 2.569, 17.526], [9.304, 4.631, 7.909], [4.519, 5.859, 5.082], [5.155, 7.275, 5.605], [0.322, 10.137, 7.099], [8.557, 8.137, 10.672], [6.937, 6.695, 12.081], [6.736, 7.377, 5.221], [9.29, 4.448, 12.68], [4.384, 8.617, 5.184], [4.37, 9.854, 7.73], [0.347, 6.129, 11.33], [9.586, 3.574, 10.302], [9.282, 3.07, 11.806], [8.979, 3.137, 5.758], [4.313, 0.149, 12.684], [10.008, 3.449, 8.794], [3.427, 4.261, 13.744], [9.227, 7.156, 13.148], [3.497, 2.993, 22.189], [1.913, 6.666, 19.68], [8.74, 1.582, 21.704], [3.499, 1.621, 23.663], [1.75, 4.111, 21.887], [6.944, 8.073, 20.014], [-0.002, 2.996, 22.184], [6.985, 2.813, 19.933], [5.402, 1.516, 19.664], [0.403, 7.919, 15.876], [5.245, 1.582, 21.703], [3.495, 6.88, 23.634], [8.942, 2.838, 17.845], [0.303, 5.482, 19.695], [5.486, 3.021, 13.226], [1.752, 9.367, 21.875], [5.131, 6.646, 19.643], [7.146, 0.218, 19.915], [6.997, 4.441, 23.708], [7.779, 0.557, 17.589], [3.494, 4.438, 23.709], [0.0, 8.251, 22.155], [5.245, 5.589, 23.273], [8.746, 4.108, 21.892], [3.677, 9.005, 16.154], [3.503, 9.677, 23.693], [8.75, 0.326, 23.281], [1.659, 1.415, 19.528], [5.245, 4.109, 21.897], [-0.001, 4.441, 23.702], [7.0, 8.247, 22.159], [5.011, 7.375, 15.957], [-0.004, 6.881, 23.627], [5.243, 6.836, 21.681], [5.473, 5.398, 16.706], [8.715, 6.781, 19.52], [5.254, 9.365, 21.878], [1.749, 6.84, 21.677], [4.994, 8.294, 14.051], [6.836, 5.645, 19.581], [6.994, 1.623, 23.664], [0.001, 9.678, 23.693], [-0.001, 1.622, 23.654], [8.643, 1.48, 19.502], [3.501, 8.248, 22.157], [6.994, 6.881, 23.636], [5.198, 4.071, 15.139], [3.529, 8.077, 20.051], [0.713, 5.621, 13.971], [10.3, 2.393, 15.202], [8.741, 6.837, 21.678], [7.004, 9.678, 23.698], [10.284, 0.554, 19.008], [2.93, 6.594, 15.565], [1.954, 9.956, 19.209], [1.749, 5.589, 23.266], [8.894, 5.406, 18.055], [6.994, 2.994, 22.19], [-0.009, 2.818, 20.017], [6.881, 9.278, 18.304], [8.747, 5.588, 23.268], [3.497, 2.182, 20.136], [1.943, 7.584, 17.838], [5.252, 0.326, 23.282], [1.753, 1.584, 21.702], [8.385, 1.733, 16.102], [8.75, 9.366, 21.876], [1.753, 0.327, 23.279], [2.966, 1.005, 17.675], [0.006, 4.167, 18.312], [3.498, 9.372, 18.086], [0.97, 5.315, 16.783], [7.652, 0.525, 14.752], [2.132, 0.624, 14.709], [9.934, 10.484, 16.086], [1.892, 3.11, 18.123], [2.905, 9.163, 13.813], [0.449, 0.757, 14.849], [5.117, 7.865, 18.018], [0.146, 9.155, 18.002], [6.791, 8.448, 16.201], [4.922, 2.79, 18.113], [5.119, 10.368, 18.569], [6.875, 3.1, 15.824], [8.605, 8.901, 15.001], [1.598, 3.997, 14.96], [8.648, 8.241, 18.118], [6.958, 4.191, 17.97], [5.476, 7.011, 12.961], [6.585, 0.85, 12.933], [2.627, 6.573, 10.046], [5.571, 5.884, 14.301], [3.507, 5.528, 19.478]]}, "run_times": ["melt and quench of 2 cells with the learned potential PET-MAD, 64 runs (165 atoms): 3,140 to 6,475 s each on 4 vCPUs (AMD EPYC, Intel Xeon).", "r²SCAN relaxation in VASP, 128 runs (165 atoms): 1,196 to 7,557 s each on 16 vCPUs (AMD EPYC, Intel Xeon).", "HSE06 single point in VASP, 4 runs (165 atoms): 1,632 to 2,377 s each on 16 vCPUs (AMD EPYC)."]}